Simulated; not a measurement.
{"property": "capture of carriers at a defect's level", "host": "Hf₀.₅Zr₀.₅O₂ in hafnia's polar orthorhombic form, with Hf and Zr in alternate (001) planes", "formula": "HfZrO4", "space_group": "Pc", "defect": "C on a site of O", "symbol": "C_O", "level": "(+2/+1)", "method": "Every value is calculated by DFT, and not measured, in our plane-wave PAW DFT code. Each is under its method's name: the screened hybrid HSE06; DD-r²SCAN, which is r²SCAN with a share of 1/ε∞ = 0.205 of unscreened exact exchange; the middle-range hybrid HISS; or plain r²SCAN, whose gap is too narrow. The cell has 144 sites, on r²SCAN's lattice, with one mean-value k-point and smooth cutoffs centred on 510 eV (HSE06 and HISS) and 540 eV (DD-r²SCAN and r²SCAN). Each charge's start came from a search of many sites, shapes and spins in r²SCAN and HSE06, on an earlier build. HSE06 relaxed those starts. To find two states that a downhill path joins, one charge's structure is then given the other charge and relaxed. Each method relaxed both states at those spins, and followed each along the line through the minima, with closed shells kept unpolarised. Lower electronic states were searched for at both minima's structures, and not at the other points. The points take a looser SCF tolerance than the default, which moved a test's energy by under 0.2 meV. Where the carrier leaves its orbital on the defect, the difference of the two curves is extended as a straight line. Levels have Kumagai and Oba's correction (Phys. Rev. B 89, 195205), and count from that method's own band edges. The ions beyond the cell are added, as a second vibration that a point charge displaces, to the relaxation energies, Huang–Rhys factors, light, barriers and cross-sections. Cross-sections follow Alkauskas, Yan and Van de Walle (Phys. Rev. B 90, 075202), on each method's anharmonic curves. All take HSE06's electron–phonon coupling with the bands within 26 meV of the edge, uncorrected for the cell's charge, and a point charge's Sommerfeld factor at HSE06's harmonic mean mass. That analysis is by our own code. There is no spin–orbit coupling, dispersion term, vibrational entropy or narrowing of the gap by vibrations.", "lab_check": {"result": "This kind missed most of the marks that were set before it was compared with measurements. Only its levels passed. The figures are HSE06's, mostly for Si, Ge and GaN, and no gate oxide or silicon nitride was checked.", "levels": "Passed in HSE06 and DD-r²SCAN, and missed in the other two. 55 of 57 were found, and missed by 0.13 eV on average (10% of the gap), and by up to 0.67. DD-r²SCAN's missed by 0.13, HISS's by 0.18 and r²SCAN's by 0.28. Differences within a host missed by 0.14 eV, which is 90% of their mean size, though those over 0.2 eV had the right sign in 93% of pairs. The only three in oxides (Ga₂O₃ and ZnO) were all about 0.4 eV too shallow (34 to 71% of their depth). HSE06's gaps of GaN and AlN are 8% too narrow, and the other hybrids' 5 to 16% too wide. Oxides' gaps may be further off.", "relaxation_energies": "Missed. 20 were too large by 0.17 eV on average (53% of the measured mean), as an offset and not a factor, and the other hybrids' were larger still. In GaN about 0.07 eV of that comes from how the measured ones are defined. Changes within a host were good to 28%, and those over 0.1 eV had the right sign in 96% of pairs. Ten phonon energies were 37% too low, largely as they leave out the ions beyond the cell.", "light": "Missed. All 16 energies were too low, by 0.45 eV on average (17%; DD-r²SCAN's missed by 12% and HISS's by 11%) and by up to 1.3 in ZnO, though changes over 0.2 eV within a host all had the right sign. Ten widths in GaN were within 11% on average, but their order was unreliable.", "cross_sections": "Missed badly. 30 of 44 got a value. The 16 that release under three times their relaxation energy were off by a median factor of 10, and by up to 10⁵. The other 14 were off by a median factor of about 6,000, and by up to 10¹⁰ or more, nearly all too low, as were all 7 at attractive centres.", "barriers": "Missed. The cross-sections' own had a value for only 11, which missed by 0.02 eV on average, or as much as their size. Of the 16 classical barriers on the curves, 8 were under 0.1 eV, and the rest were 0.12 to 2.3 eV. So a high barrier or a small cross-section here doesn't show that the real capture is slow."}, "known_error": "A random sample, of 69 levels of 25 defects, was repeated in HSE06 in a cell about twice as large, at one k-point. In gaps over 2 eV the levels moved by 0.3% of the gap on average, the relaxation energies by 1.5% of their mean and the barriers by 5% of theirs. In narrower gaps those were 1.3%, 7% and 27%, the last mostly in a few cases. Cross-sections typically moved under twofold, but at worst by over 10⁵ (in Ge). By the later, fuller set of those repeats, about one in nine distances between the minima, and one in seven Huang–Rhys factors, moved by 10% or more. Searching 26 crossings in all coordinates changed their barriers by about 20% of their mean, and lowered 5 by over 0.1 eV. In a small cell, VASP's HSE06 repeated 172 sums of the two relaxation energies to 0.3% of their mean in the wider gaps, and to 0.5% in the narrower. In one more it ended in another electronic state, and was 55% higher. A barrier that rests on an extended curve is rough. Searching 61 defects again, with three times the random moves, found a lower state at 7 of their 183 stable charges (4%).", "definitions": "Q is the mass-weighted distance along the straight line from the higher charge's minimum (x = 0) to the lower's (x = 1). A charge's relaxation energy is its energy at the other's structure above its own minimum. Its phonon energy is from the cell's curvature along Q about that minimum, and its Huang–Rhys factor counts the phonons in its relaxation. A barrier on the curves is the least classical energy at which the two states meet, with the carrier at its band's edge. Tunnelling or a crossing off the line can make a real activation energy far lower, and a repulsive centre's field adds to it. Marcus's is (released − λ)²/4λ, for the mean relaxation energy λ, where the two are within twofold. A capture is inverted if it releases more than the final charge's relaxation energy. Light's energies are vertical ones, between the level and that band's edge. They're given where they lie in the gap and both charges keep the carrier on the defect, and don't show that it glows. A width is at half height, for a Gaussian. It takes one vibration along the line for all those in the cell, and so is narrower than they would give wherever soft and stiff ones both take part. A cross-section is for direct capture by many phonons alone, into one final structure, and is the coefficient over √(3kT/m), with the density-of-states mass. It leaves out capture through excited or hydrogen-like states, other vibrations, Auger capture and light, so a real one can be far larger. The carrier is taken to be in its band, though many oxides trap holes by themselves. A host's atom between the sites, with an empty site beside it, has sometimes just swung aside by about 1 Å, with its bonds whole. A small v is a vacancy.", "notes_with_values_in_HSE06_unless_they_name_another_method": ["In this host HSE06 traps a hole with no defect, about 0.35 eV from its band's edge. So a defect binds one only by as much as its level is deeper than that."], "band_gap_eV": {"HSE06": 5.62, "DD-r²SCAN": 6.33, "HISS": 6.49, "r²SCAN": 4.47}, "level_above_valence_band_eV": {"HSE06": 4.39, "DD-r²SCAN": 4.75, "HISS": 5.07, "r²SCAN": 3.57}, "distance_between_the_minima_u½Å": {"HSE06": 3.25, "DD-r²SCAN": 3.32, "HISS": 3.3, "r²SCAN": 3.07}, "longest_move_of_an_atom_Å": {"HSE06": 0.21, "DD-r²SCAN": 0.22, "HISS": 0.22, "r²SCAN": 0.19}, "part_of_each_relaxation_energy_from_ions_beyond_the_cell_eV": 0.29, "states": [{"charge": 2, "net_spin_μB": 0, "structure_in_HSE06": "One C lies between the sites, with 2 O at 1.46 to 1.48 Å, 1 Hf at 2.18 Å and 2 Zr at 2.21 to 2.79 Å. A 4-fold site of O is empty, 1.42 Å from the C.", "relaxation_energy_eV": {"HSE06": 1.09, "DD-r²SCAN": 1.13, "HISS": 1.18, "r²SCAN": 1.01}, "phonon_energy_meV": {"HSE06": 25, "DD-r²SCAN": 25, "HISS": 26, "r²SCAN": 25}, "Huang_Rhys_factor": {"HSE06": 36.0, "DD-r²SCAN": 37.0, "HISS": 38.0, "r²SCAN": 32.0}}, {"charge": 1, "net_spin_μB": 1, "structure_in_HSE06": "One C lies between the sites, with 2 O at 1.46 to 1.47 Å, 2 Zr at 2.17 to 2.74 Å and 1 Hf at 2.18 Å. A 4-fold site of O is empty, 1.50 Å from the C.", "relaxation_is_a_rough_one_from_an_extended_curve_in": "r²SCAN", "relaxation_energy_eV": {"HSE06": 1.0, "DD-r²SCAN": 1.06, "HISS": 1.11, "r²SCAN": 0.9}, "phonon_energy_meV": {"HSE06": 26, "DD-r²SCAN": 26, "HISS": 27, "r²SCAN": 26}, "Huang_Rhys_factor": {"HSE06": 31.0, "DD-r²SCAN": 33.0, "HISS": 34.0, "r²SCAN": 28.0}}], "electron_capture": {"reaction": "C_O(+2) + e⁻ → C_O(+1)", "centre": "attractive", "energy_released_eV": {"HSE06": 1.23, "DD-r²SCAN": 1.58, "HISS": 1.42, "r²SCAN": 0.9}, "barrier_rests_on_an_extended_curve_in": "HSE06, DD-r²SCAN, HISS and r²SCAN", "barrier_on_the_curves_eV": {"HSE06": 0.02, "DD-r²SCAN": 0.08, "HISS": 0.03, "r²SCAN": 0.0}, "Marcus's_barrier_eV": {"HSE06": 0.01, "DD-r²SCAN": 0.05, "HISS": 0.02, "r²SCAN": 0.0}, "emitted_light_eV": {"HSE06": 0.23, "DD-r²SCAN": 0.52, "HISS": 0.31}, "absorbed_light_that_frees_the_carrier_eV": {"HSE06": 2.32, "DD-r²SCAN": 2.71, "HISS": 2.6, "r²SCAN": 1.91}, "doubts_on_the_cross_section": "A value over 2.4e-14 cm² passes what s-wave scattering allows at 300 K, so it only shows that the capture is very fast.", "direct_multiphonon_cross_section_at_300_K_cm²": {"HSE06": 2.2e-13, "DD-r²SCAN": 4.9e-14, "HISS": 1.7e-13, "r²SCAN": 3e-13}, "its_range_among_the_hybrids_in_decades": 0.7, "in_HSE06": {"coupling_eV_per_u½Å": 0.023, "coupling_taken_at": "C_O(+1)", "Sommerfeld_factor_at_300_K": 18.0, "coefficient_at_300_K_cm³_per_s": 1.9e-06, "cross_section_cm²": {"150 K": 4e-13, "450 K": 1.5e-13}, "its_activation_energy_near_300_K_eV": -0.02}}, "hole_capture": {"reaction": "C_O(+1) + h⁺ → C_O(+2)", "centre": "repulsive", "energy_released_eV": {"HSE06": 4.39, "DD-r²SCAN": 4.75, "HISS": 5.07, "r²SCAN": 3.57}, "barrier_on_the_curves_eV": {"HSE06": "over 2.5", "DD-r²SCAN": "over 2.5", "HISS": "over 2.5"}, "Marcus's_barrier_eV": {"HSE06": "over 2.5", "DD-r²SCAN": "over 2.5", "HISS": "over 2.5", "r²SCAN": 1.78}, "emitted_light_eV": {"HSE06": 3.3, "DD-r²SCAN": 3.62, "HISS": 3.89, "r²SCAN": 2.56}, "its_width_at_0_K_eV": {"HSE06": 0.49, "DD-r²SCAN": 0.5, "HISS": 0.51, "r²SCAN": 0.48}, "absorbed_light_that_frees_the_carrier_eV": {"HSE06": 5.39, "DD-r²SCAN": 5.81, "HISS": 6.18}, "doubts_on_the_cross_section": "In HSE06 the capture releases over three times its relaxation energy, where one vibration gives far too little, and other routes usually take over.", "direct_multiphonon_cross_section_at_300_K_cm²": {"HSE06": "under 1e-24", "DD-r²SCAN": "under 1e-24", "HISS": "under 1e-24", "r²SCAN": "under 1e-24"}, "in_HSE06": {"coupling_eV_per_u½Å": 0.012, "coupling_taken_at": "C_O(+2)", "Sommerfeld_factor_at_300_K": 0.016}}, "agreement_between_methods": {"the_level_lies": {"in the gap's upper half": "HSE06, DD-r²SCAN, HISS and r²SCAN"}, "the_lower_barrier_on_the_curves_is": {"the electron's": "HSE06, DD-r²SCAN, HISS and r²SCAN"}, "the_electron's_capture_is": {"inverted": "HSE06, DD-r²SCAN and HISS", "not inverted": "r²SCAN"}, "the_hole's_capture_is": {"inverted": "HSE06, DD-r²SCAN, HISS and r²SCAN"}, "range_of_λ_among_the_hybrids_as_percent_of_its_mean": 9}, "atoms_in_HSE06": {"orbital_that_takes_the_carrier": "By Löwdin's projections at x = 0.5 and one k-point, which can make like atoms differ, it has 43% on Zr2 (mostly d), 15% on Hf2 (mostly d) and 11% on Hf1 (mostly d), and 3% on the half of the atoms that is furthest from the defect.", "bonds_and_near_distances_that_change_most_Å_from_+2_to_+1": ["Zr2–O11 2.884 → 3.153", "Hf2–Zr2 3.69 → 3.44", "Zr2–O10 2.040 → 2.185", "Zr4–O3 2.177 → 2.053", "Hf2–O9 2.225 → 2.288", "Zr3–O2 2.368 → 2.429", "Zr2–O8 2.076 → 2.133"], "columns": "atom | place at x = 0, in Å from the defect's middle | move to x = 1, in Å | moments at x = 0 and 1, in μB | Bader charges likewise", "nearest_atoms": ["C1 | 0.13 0.68 0.17 | -0.05 0.09 0.02 | 0.00 0.04 | 0.00 -0.02", "O1 | -0.73 1.85 0.19 | -0.03 0.11 0.05 | 0.00 0.02 | -1.26 -1.26", "O2 | 1.48 1.23 0.44 | -0.03 0.02 0.02 | 0.00 0.00 | -1.26 -1.26", "Hf1 | 1.31 0.36 -1.64 | -0.04 -0.04 0.05 | 0.00 0.11 | 2.63 2.59", "Zr1 | -1.73 0.32 1.30 | -0.01 0.01 -0.02 | 0.00 0.03 | 2.60 2.57", "O3 | -0.78 -2.87 0.37 | -0.09 -0.14 0.02 | 0.00 0.04 | -1.39 -1.40", "Hf2 | -1.45 -2.12 -1.47 | 0.07 0.02 0.05 | 0.00 0.18 | 2.75 2.65", "Zr2 | 1.00 -2.20 1.28 | -0.05 0.10 -0.17 | 0.00 0.39 | 2.74 2.40", "O4 | -0.34 -0.70 -2.58 | 0.00 0.01 -0.04 | 0.00 0.02 | -1.40 -1.41", "O5 | -2.61 -0.96 -0.14 | -0.01 -0.02 0.01 | 0.00 0.00 | -1.39 -1.40", "O6 | 2.39 -1.02 -0.20 | 0.07 0.05 0.00 | 0.00 0.02 | -1.40 -1.41", "O7 | -0.35 -0.81 2.45 | 0.01 0.03 -0.03 | 0.00 0.00 | -1.39 -1.39", "O8 | 2.29 -1.02 2.40 | 0.01 -0.02 -0.02 | 0.00 0.01 | -1.38 -1.39", "Zr3 | 3.53 0.27 1.12 | 0.03 0.00 0.02 | 0.00 0.01 | 2.74 2.73", "O9 | -2.99 -1.06 -2.67 | 0.01 0.01 0.00 | 0.00 0.00 | -1.39 -1.39", "O10 | 0.34 -3.13 2.98 | -0.01 0.01 -0.03 | 0.00 0.01 | -1.36 -1.37", "Zr4 | -1.70 -4.70 1.10 | 0.00 -0.03 0.01 | 0.00 0.01 | 2.76 2.75", "O11 | 2.92 -3.67 2.85 | 0.04 -0.05 0.05 | 0.00 0.00 | -1.39 -1.38"]}, "curves_in_HSE06": {"columns": "x | Q in u½Å | the cell's energy in eV above its own minimum, of C_O(+2) | of C_O(+1). Brackets mark a point that the curve leaves out, as one charge's electrons are changing their state there or before it, and a dash one that wasn't obtained.", "points": ["-1.77 | -5.76 | 2.616 | –", "-1.32 | -4.28 | 1.411 | –", "-0.87 | -2.83 | 0.605 | –", "-0.42 | -1.37 | 0.140 | (1.099)", "0.00 | 0.00 | 0.000 | 0.712", "0.25 | 0.81 | 0.049 | 0.425", "0.50 | 1.62 | 0.198 | 0.198", "0.75 | 2.44 | 0.447 | 0.051", "1.00 | 3.25 | 0.801 | 0.000", "1.42 | 4.60 | 1.626 | 0.155", "1.81 | 5.88 | 2.693 | 0.615", "2.20 | 7.16 | 4.040 | 1.412", "2.61 | 8.48 | 5.684 | 2.611"]}, "host_crystal": {"primitive_cell_Å": ["0.0000 5.0511 0.0000", "-0.0077 0.0000 5.0781", "5.2654 0.0000 -0.0080"], "supercell_matrix": [[-2, 1, -1], [1, -2, -1], [-1, -2, 1]], "nearest_image_Å": 12.5, "means_over_directions_in_r²SCAN": {"optical_permittivity": 4.88, "static_permittivity": 23.6, "mean_longitudinal_optical_phonon_meV": 83}, "masses_of_one_band_and_valley_in_HSE06": {"electron": {"density_of_states": 1.8, "harmonic_mean": 1.8}, "hole": {"density_of_states": 2.5, "harmonic_mean": 1.7}}}, "notes_on_the_results": {"notes_with_values_in_HSE06_unless_they_name_another_method": ["In C_O(+2), C has left its site.", "This C_O(+1) lies 1.31 eV above the lowest that was found at that charge, and so is metastable. The level between the two charges' lowest states is at 3.08 eV from the valence band's edge.", "In C_O(+1), C has left its site.", "C_O(+1) is never the lowest charge (a negative U), by at least 0.03 eV: +2 and -2 are equal at 3.04 eV from the valence band's edge."]}, "run_times": ["HSE06 relaxation and search for lower electronic states in our DFT code, 4 runs (144 atoms): 28 to 51 s each on one H100.", "HSE06 in our DFT code: both charges' relaxations, the points of both curves, and the searches for lower electronic states (144 atoms): 197 s on one H100.", "HSE06 relaxation of the perfect supercell, and band edges in the primitive cell, in our DFT code (144 atoms): 24 s on one H200.", "HSE06 electron–phonon couplings with the band edges in our DFT code (144 atoms): 149 s on one H100.", "DD-r²SCAN in our DFT code: both charges' relaxations, the points of both curves, and the searches for lower electronic states (144 atoms): 237 s on one H100.", "DD-r²SCAN relaxation of the perfect supercell, and band edges in the primitive cell, in our DFT code (144 atoms): 24 s on one H200.", "HISS in our DFT code: both charges' relaxations, the points of both curves, and the searches for lower electronic states (144 atoms): 263 s on one H100.", "HISS relaxation of the perfect supercell, and band edges in the primitive cell, in our DFT code (144 atoms): 34 s on one H200.", "r²SCAN in our DFT code: both charges' relaxations, the points of both curves, and the searches for lower electronic states (144 atoms): 992 s on 32 vCPUs (AMD EPYC 9755).", "r²SCAN relaxation of the perfect supercell, and band edges in the primitive cell, in our DFT code (144 atoms): 17 s on 32 vCPUs (AMD EPYC)."]}